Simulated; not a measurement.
{"formula": "Li3Sc2TiS6", "space_group": "C2/m", "property": "magnetic ordering temperature, exchange couplings and magnons", "method": {"name": "r²SCAN fit to collinear orders' energies, with a classical Monte Carlo", "program": "The DFT code and UppASD 6.0.2", "known_error": "On insulators in our tests, it came within a quarter of the measured ordering temperature for 8 of 17, and was mostly too high."}, "notes": ["These values belong to the calculated collinear order, which may well not be the real one, and another order would have others.", "The couplings are from the energies of collinear orders, with the relaxed crystal held. 10 runs were made, in cells of up to 24 atoms. The k-meshes have 48 to 50 points.", "They are fitted to E = −Σ J e·e over pairs of unit vectors, so a positive J favours parallel spins. There are 5 couplings, out to 8.2 Å, which take in those of longer bonds. They have as many terms as there are energies, so nothing tests the fit.", "The model leaves out anisotropy, which can hold a collinear order against a small gain.", "The Curie–Weiss temperature is much rougher than an ordering temperature, and can have the wrong sign where couplings compete.", "A coupling's neighbours are the number of such pairs that an atom of its first site has, on average.", "With the same couplings, quantum spins S would have mean-field and Curie–Weiss temperatures (S + 1)/S times as large as these classical ones.", "The remaining notes are on the crystal's structure and ground state.", "r²SCAN can choose the wrong magnetic order, or give one to a crystal that really has none."], "caution": "Some of these results are doubtful; see the notes after them.", "structure": {"cell": {"a": 6.322, "b": 10.936, "c": 6.413, "beta": 108.78}, "sites": [["Li", "2a", 0, 0, 0], ["Li", "4g", 0, 0.3342, 0], ["Sc", "4h", 0, 0.1698, 0.5], ["Ti", "2d", 0, 0.5, 0.5], ["S", "4i", 0.2544, 0, 0.7339], ["S", "8j", 0.2447, 0.3367, 0.7402]], "relaxed_in": "r²SCAN", "starting_structure": "a calculated one from the Alexandria database"}, "values": {"neel_temperature_K": null, "mean_field_temperature_K": null, "curie_weiss_temperature_K": -28, "model_keeps_the_order": false, "magnon_bandwidth_meV": null, "mean_spins_with_what_they_induce_μB": {"Ti": 1.0}, "chief_couplings": [{"pair": "Ti–Ti", "distance_Å": 6.32, "neighbours": 4, "spins": "opposed", "J_meV": -0.99}, {"pair": "Ti–Ti", "distance_Å": 6.32, "neighbours": 2, "spins": "parallel", "J_meV": -0.45}, {"pair": "Ti–Ti", "distance_Å": 6.41, "neighbours": 2, "spins": "opposed", "J_meV": 0.15}, {"pair": "Ti–Ti", "distance_Å": 7.42, "neighbours": 2, "spins": "opposed", "J_meV": -1.17}, {"pair": "Ti–Ti", "distance_Å": 8.24, "neighbours": 4, "spins": "parallel", "J_meV": -0.07}]}, "ground_state": {"method": "r²SCAN", "program": "dft", "energy_above_hull_meV_per_atom": 18, "magnetic_order": "antiferromagnetic"}, "notes_on_the_results": {"notes": ["All of one atom's couplings add up to: Ti +4.79 meV. In such a sum each counts as positive where it favours this order. In the model, parallel spins lie 6.0 meV per spin above this order, with the structure held.", "Cooled in UppASD, the model ends in a spiral or canted state, 0.10 meV per spin below this order. That gain is 3.9% of the cooled state's energy. In that state the Ti–Ti pairs at 6.32 Å that are opposed in this order have a mean cosine of −0.71, and the Ti–Ti pairs at 6.32 Å that are parallel in this order have a mean cosine of 0.00.", "In a classical Monte Carlo (UppASD) the cooled state orders at 11 K, against 19 K in mean field. Since that state isn't the collinear order that was calculated, neither of its temperatures is given as a value.", "The remaining notes are on the crystal's structure and ground state.", "Calculated moments can open a gap as narrow as this crystal's in one that is really a metal, as r²SCAN's do in TaSe₂, though a real gap may also be wider."]}, "run_times": {"this_property": ["r²SCAN single point, 10 runs (24 atoms, spin-polarised): from 14 s (50 k-points) to 92 s (48 k-points) on 16 vCPUs, summing to 5.9 min.", "UppASD, classical Heisenberg Monte Carlo temperature scan with the model's ground state (2 spins and 14 couplings per cell, supercells of some thousands of spins): 25 s on 16 vCPUs (AMD EPYC).", "Together these used 1.7 vCPU-hours."]}}